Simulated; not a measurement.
{"formula": "KV5Se8", "space_group": "Cm", "property": "phonon spectrum", "method": {"name": "harmonic phonons by finite displacements in r²SCAN", "program": "The DFT code for the forces and phonopy 4.13 for the interpolation, with our own scripts for the force constants and sums", "known_error": "In our tests of r²SCAN on magnetic insulators, mostly with a U, the highest optical frequency at Γ, without any longitudinal shift, was typically 1% from the measured one and at worst 35% (17 crystals), and the entropy, which lacks the spins' part, up to 22% too low (4)."}, "notes": ["The force constants are from frozen waves at 6 distinct wavevectors, on a superlattice that is at least 7 Å across. The softest waves were calculated again with more k-points.", "On a superlattice under 10 Å across the displacements may be off by 5% or more, since it has few of the long waves on which they rest.", "The sums over the modes are given whether or not the crystal survives to each temperature, and leave out anharmonicity, thermal expansion and the spins' part.", "An instability between the calculated wavevectors could be missed, as could a weak one to a uniform strain.", "The Debye temperature is that of a Debye spectrum with the same mean frequency, and can lie far from the usual one, which rests on the sound waves.", "The dispersion's lines are in the reciprocal axes of the conventional cell, and run from Γ up to the wave that doubles the primitive cell. A point with * is interpolated, which is least sure for the lowest branches, and can make a real mode imaginary. On a superlattice under 10 Å across, a low mode with * can be off by half or more, as one was in our test of HfVGe. Without the LO–TO splitting, its longitudinal modes may be too low at ζ = 0, and any interpolated point is less sure.", "Wavevectors q are in the reciprocal axes of the conventional cell.", "The remaining notes are on the crystal's structure and ground state.", "r²SCAN can choose the wrong magnetic order, or give one to a crystal that really has none."], "caution": "Some of these results are doubtful; see the notes after them.", "structure": {"cell": {"a": 18.821, "b": 3.675, "c": 8.963, "beta": 105.25}, "sites": [["K", "2a", 0, 0, 0], ["V", "2a", 0.1523, 0, 0.4875], ["V", "2a", 0.2192, 0, 0.8636], ["V", "2a", 0.5132, 0, 0.5004], ["V", "2a", 0.7951, 0, 0.1615], ["V", "2a", 0.8468, 0, 0.5268], ["Se", "2a", 0.0799, 0, 0.6773], ["Se", "2a", 0.2631, 0, 0.3493], ["Se", "2a", 0.3443, 0, 0.0199], ["Se", "2a", 0.4224, 0, 0.6832], ["Se", "2a", 0.5884, 0, 0.3127], ["Se", "2a", 0.6689, 0, 0.999], ["Se", "2a", 0.7409, 0, 0.6658], ["Se", "2a", 0.9305, 0, 0.3495]], "relaxed_in": "r²SCAN", "starting_structure": "a calculated one from the Materials Project"}, "values": {"has_imaginary_modes": false, "highest_frequency_cm-1": 308, "optical_frequencies_at_gamma_cm-1": [62, 75, 76, 78, 79, 86, 90, 95, 101, 107, 113, 118, 123, 134, 135, 142, 147, 154, 157, 165, 171, 171, 184, 195, 201, 202, 206, 212, 213, 216, 227, 228, 241, 241, 265, 269, 277, 301, 307], "frequencies_at_zone_boundary_cm-1": {"q = (1, 0, 1/2)": [30, 39, 56, 61, 66, 71, 75, 77, 78, 82, 102, 104, 107, 112, 114, 126, 130, 139, 142, 145, 149, 154, 160, 172, 177, 186, 193, 200, 205, 206, 213, 215, 216, 225, 229, 241, 254, 265, 268, 279, 297, 308], "q = (0, 0, 1/2)": [35, 41, 50, 58, 61, 65, 71, 77, 89, 92, 97, 104, 106, 109, 110, 126, 132, 138, 141, 149, 149, 154, 167, 170, 177, 184, 197, 200, 205, 208, 212, 213, 214, 228, 230, 241, 241, 260, 273, 278, 304, 307], "q = (1, 0, 0)": [35, 42, 53, 54, 62, 73, 79, 80, 85, 90, 95, 101, 106, 109, 109, 118, 130, 140, 143, 147, 149, 154, 163, 169, 181, 185, 194, 201, 202, 206, 212, 214, 215, 227, 232, 242, 249, 262, 271, 277, 298, 307], "q = (1/2, 1/2, 1/2)": [50, 82, 83, 92, 93, 99, 101, 104, 107, 109, 115, 118, 124, 127, 131, 134, 137, 141, 148, 152, 158, 163, 167, 172, 173, 179, 182, 189, 200, 206, 210, 212, 216, 218, 225, 228, 235, 248, 282, 284, 291, 298], "q = (1/2, 1/2, 0)": [50, 82, 83, 95, 98, 99, 100, 102, 106, 109, 112, 118, 124, 130, 132, 136, 139, 141, 144, 148, 158, 162, 163, 173, 176, 179, 185, 190, 200, 206, 211, 212, 216, 220, 224, 228, 232, 246, 279, 286, 292, 302]}, "dispersion_cm-1": {"(ζ, 0, 0)": {"ζ = 0": [0, 0, 0, 62, 75, 76, 78, 79, 86, 90, 95, 101, 107, 113, 118, 123, 134, 135, 142, 147, 155, 157, 165, 171, 171, 184, 195, 201, 202, 206, 212, 213, 216, 227, 228, 241, 241, 265, 269, 277, 301, 307], "ζ = 1/2*": [22, 24, 38, 64, 67, 67, 79, 80, 85, 93, 97, 104, 107, 108, 114, 118, 132, 140, 141, 147, 152, 154, 163, 170, 178, 185, 195, 201, 202, 206, 212, 214, 216, 227, 230, 241, 245, 263, 270, 277, 300, 307], "ζ = 1": [35, 42, 53, 54, 62, 73, 79, 80, 85, 90, 95, 101, 106, 109, 109, 118, 130, 140, 143, 147, 149, 154, 163, 169, 181, 185, 194, 201, 202, 206, 212, 214, 215, 227, 232, 242, 249, 262, 271, 277, 298, 307]}, "(0, ζ, 0)": {"ζ = 0": [0, 0, 0, 62, 75, 76, 78, 79, 86, 90, 95, 101, 107, 113, 118, 123, 134, 135, 142, 147, 155, 157, 165, 171, 171, 184, 195, 201, 202, 206, 212, 213, 216, 227, 228, 241, 241, 265, 269, 277, 301, 307], "ζ = 1/2*": [50, 82, 83, 96, 98, 99, 101, 101, 106, 109, 112, 118, 124, 129, 134, 136, 139, 142, 144, 146, 159, 161, 163, 174, 175, 180, 184, 190, 200, 205, 211, 212, 217, 219, 224, 228, 232, 246, 279, 286, 292, 302], "ζ = 1": [35, 42, 53, 54, 62, 73, 79, 80, 85, 90, 95, 101, 106, 109, 109, 118, 130, 140, 143, 147, 149, 154, 163, 169, 181, 185, 194, 201, 202, 206, 212, 214, 215, 227, 232, 242, 249, 262, 271, 277, 298, 307]}, "(0, 0, ζ)": {"ζ = 0": [0, 0, 0, 62, 75, 76, 78, 79, 86, 90, 95, 101, 107, 113, 118, 123, 134, 135, 142, 147, 155, 157, 165, 171, 171, 184, 195, 201, 202, 206, 212, 213, 216, 227, 228, 241, 241, 265, 269, 277, 301, 307], "ζ = 1/4*": [22, 25, 39, 58, 68, 68, 75, 77, 88, 95, 97, 101, 109, 111, 112, 123, 132, 137, 141, 148, 153, 154, 166, 171, 174, 184, 195, 201, 203, 207, 212, 213, 215, 227, 229, 241, 241, 263, 270, 278, 303, 307], "ζ = 1/2": [35, 41, 50, 58, 61, 65, 71, 77, 89, 92, 97, 104, 106, 109, 110, 126, 132, 138, 141, 149, 149, 154, 167, 170, 177, 184, 197, 200, 205, 208, 212, 213, 214, 228, 230, 241, 241, 260, 273, 278, 304, 307]}}, "density_of_states": {"bin_width_cm-1": 20, "percent_of_modes": [0, 1, 3, 6, 11, 11, 9, 10, 9, 6, 11, 9, 3, 4, 4, 2]}, "mean_frequency_cm-1": 163, "mean_frequency_by_element_cm-1": {"K": 89, "V": 199, "Se": 150}, "debye_temperature_of_the_mean_frequency_K": 312, "widest_gap_cm-1": 0, "zero_point_energy_meV_per_atom": 30.3, "vibrational_free_energy_meV_per_atom": {"50 K": 30, "100 K": 26, "200 K": 6, "298 K": -24, "600 K": -160, "1000 K": -400}, "vibrational_entropy_J_per_K_mol_atoms": {"50 K": 3.5, "100 K": 11.6, "200 K": 25.1, "298 K": 34.2, "600 K": 51.1, "1000 K": 63.7}, "isochoric_heat_capacity_J_per_K_mol_atoms": {"50 K": 7.4, "100 K": 16.1, "200 K": 22.0, "298 K": 23.5, "600 K": 24.6, "1000 K": 24.8}, "isochoric_specific_heat_at_298_K_J_per_g_K": 0.356, "mean_on_site_force_constant_N_per_m": {"K": 20, "V": 133, "Se": 119}, "rms_displacement_along_one_axis_at_298_K_Å": {"K": 0.179, "V": 0.091, "Se": 0.088}, "rms_displacement_along_one_axis_at_0_K_Å": {"K": 0.074, "V": 0.046, "Se": 0.041}, "rms_displacement_by_axis_at_298_K_Å": {"K": {"a": 0.225, "b": 0.139, "c": 0.182}, "V": {"a": 0.091, "b": 0.089, "c": 0.094}, "Se": {"a": 0.088, "b": 0.086, "c": 0.091}}}, "ground_state": {"method": "r²SCAN", "program": "dft", "energy_above_hull_meV_per_atom": 0, "magnetic_order": "ferromagnetic", "kind_of_order_is_decided_in_this_method": false}, "notes_on_the_results": {"notes": ["With so small a gap the electrons are smeared by 0.15 eV, as a metal's are, which can put some of them across it.", "The band gap in r²SCAN is too small for Born charges, so the LO–TO splitting is left out near Γ, and the top of each band of modes may be too low. So may the highest frequency, and any gap between the bands may be too wide or not be real.", "The zone's boundary is listed only where a wave doubles the cell. The softest mode there has 69% of its kinetic energy on Se and 28% on V.", "The spectrum has no gap wider than 6 cm⁻¹.", "The forces are those of its calculated ferromagnetic order at 0 K.", "The remaining notes are on the crystal's structure and ground state.", "The crystal's relaxation began in space group C2/m with 14 atoms in the primitive cell, and didn't keep that symmetry.", "The magnetic order is undecided, since an order that lay near or below parallel spins in rougher runs has no final run on this structure.", "Calculated moments can open a gap as narrow as this crystal's in one that is really a metal, as r²SCAN's do in TaSe₂, though a real gap may also be wider."]}, "run_times": {"this_property": ["r²SCAN single point, 254 runs (spin-polarised): from 41 s (14 atoms, 160 k-points) to 14 min (28 atoms, 192 k-points) on 16 vCPUs (Intel Xeon), summing to 16 h.", "phonopy, phonon spectrum and thermal properties from given force constants (14 atoms): 2 s on 4 vCPUs (AMD EPYC).", "phonopy, phonon density of states from given force constants (14 atoms): 1 s on 4 vCPUs (AMD EPYC).", "phonopy, phonon dispersion from given force constants (14 atoms): 2 s on 4 vCPUs (AMD EPYC).", "Together these used 262 vCPU-hours."]}}